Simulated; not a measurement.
{"property": "binding of a point defect to a dislocation", "host": "GaN", "host_structure": "wurtzite", "dislocation": "threading screw (c-type) dislocation", "burgers_vector": "[0001], 5.18 Å long", "line": "[0001]", "form": "a bonding that the learned potential proposed", "defect": "Be in place of Ga", "series": ["Substitutes for Ga, and its vacancy, at the threading screw (c-type) dislocation in GaN, by defect", "Be in place of Ga at the dislocations of GaN, by dislocation"], "definition": "The defect's energy in the perfect crystal less that at its best place found at the core, each over the same cell without it, so that a positive value means attraction. The defect is defined by the atoms added and removed, and may take any shape. The main value has the Fermi level at the middle of each method's own gap, and on each side the charge that HSE06 makes stable there, among those found. The cores' own bands keep their filling.", "cell": "A periodic cell of 672 atoms, 10.4 Å long along the line, has two straight dislocations of opposite sign. Each lies 18 Å from the nearest other, and the cell was strained to cancel its mean stress, except along the line. One dislocation takes the defect.", "method": "Plane-wave PAW DFT in our DFT code, at 0 K, with no vibrations or spin–orbit coupling. Every run has a cutoff of 330 eV (the middle of its fade, and below the program's default for many elements) and Gaussian smearing of 0.01 eV. r²SCAN relaxed the structures, at its own lattice. The values in HSE06 and a dielectric-dependent r²SCAN hybrid (18.4% exact exchange, which is 1/ε∞ in r²SCAN) are single points on those. Each supercell's energy follows our DFT code's search for lower electronic states, magnetic ones included. The reference is a perfect supercell of 672 atoms with the same length along the line. Forces are under 0.02 eV/Å, at the k-point (¼, ¼, ¼). Charged cells have Kumagai and Oba's correction, with r²SCAN's static permittivity (a mean of 9.9), and the two cells are aligned by the potential at the atoms farthest from the cores. A charge counts only where our own test finds its carriers bound to the defect, and not spread through the cell or along a core. A carrier that only a hybrid's own relaxation would trap is missed.", "search": "At the core the learned potential PET-MAD made 62 relaxations, from unlike sites and from random leaps. At each charge of the main search another learned potential relaxed 42 starts. DFT relaxed 22 structures: the lowest of those and some sites picked for their strain or bonding, and at other charges its own lowest and some with a bond opened. The perfect crystal was searched likewise, with 8 in DFT.", "known_errors": "This kind of calculation missed its small check against measurements. In Si, r²SCAN binds neutral O 44% and neutral B 90% more strongly than measured, and neutral Au 53% more weakly, though measurements average over sites. A weaker check of sites, mostly against images of nitride alloys, passed with 9 of 10: in eight cases in GaN, AlN and diamond (four from one experiment) r²SCAN puts the solute on the observed side of the core, as its size alone would, and in GaN it picks the dislocation that gathers more Al, but not the one that gathers more Mg. Binding energies in other hosts, and the charge levels, are unchecked. In 15 repeats, a cell with 1.8 times the atoms changed r²SCAN's binding by 0.025 eV (3%) on average, and by up to 0.08 eV (20%) for a charged dopant in GaAs. In 5, a longer line changed it by 0.016 eV (1%) on average. In 29 random cases, two searches from different seeds, one twice as wide and neither with exchanges of atoms, gave main values within 0.05 eV in 25. For a vacancy and an interstitial in SiC they differed by 0.6 and 0.7 eV (19 and 66%). In 6 cases the energy at some charge differed by over 0.1 eV, so the other charges and the levels are less sure. On 67 bindings in 14 semiconductors, r²SCAN in VASP differed by 0.024 eV (2%) on average, and at most by 0.18 eV (43%), for Cu in InP. That leaves out five in which VASP ended in another spin state, and those in which it gave no value. In 58 tests of r²SCAN, PBEsol and RPBE on small cells, these settings gave forces within 0.5% of those at 600 eV with the default cores.", "doubts": ["Some of these results are doubtful; see the notes after them."], "charge": {"at_the_core": 1, "in_the_perfect_crystal": -1}, "binding_energy_eV": {"r²SCAN": 1.54, "HSE06": 1.98, "dielectric-dependent r²SCAN hybrid": 1.91}, "agreement": "All find attraction. They span 0.44 eV, or 24% of their mean size.", "by_charge": {"+3": {"r²SCAN at the core": "leaves holes in a band", "r²SCAN in the perfect crystal": "not calculated"}, "+2": {"r²SCAN at the core": "leaves holes in a band", "r²SCAN in the perfect crystal": "not calculated"}, "+1": {"r²SCAN at the core": "3 N at 1.56–1.74 Å, 0.0 μB", "r²SCAN in the perfect crystal": "leaves holes in a band"}, "0": {"r²SCAN at the core": "3 N at 1.63–1.74 Å, 1.0 μB", "r²SCAN in the perfect crystal": "3 N at 1.72 Å, 1.0 μB, and metastable, as freeing carriers to a band gains 0.09 eV"}, "−1": {"r²SCAN at the core": "3 N at 1.62–1.73 Å, 0.0 μB", "r²SCAN in the perfect crystal": "4 N at 1.83 Å, 0.0 μB", "binding_eV": {"r²SCAN": 1.16, "HSE06": 1.28}}}, "charge_levels": {"about": "Transitions between the charges that count, in eV above the perfect crystal's valence edge, so with no shallow, hydrogen-like ones. HSE06 has only the charges that r²SCAN makes stable in or near its gap, at the core or in the crystal. The core's are given only within the window in which the clean core stays neutral, as judged by the clean array's bands and by opening a bond to trap two carriers, with like trials of one.", "r²SCAN": {"crystal's_gap": 2.37, "in_the_perfect_crystal": "none found", "window": [1.02, 2.25], "at_the_core": {"+1/−1": 1.38}, "binding_eV_with_the_Fermi_level_at_the_window's_ends": [1.87, 1.16]}, "HSE06": {"crystal's_gap": 3.21, "in_the_perfect_crystal": {"0/−1": 0.39}, "window": [1.36, 3.07], "at_the_core": {"+1/−1": 1.96}, "binding_eV_with_the_Fermi_level_at_the_window's_ends": [2.47, 1.28]}}, "by_place": {"about": "r²SCAN's binding at each unlike place that it relaxed, with the charge −1 there and in the perfect crystal.", "columns": ["x from the core's middle (Å)", "y", "the clean site's volume (% over the crystal's)", "nearest atoms", "binding (eV)"], "rows": [[-0.3, 3.3, 0.9, "3 N at 1.62–1.73 Å", 1.16], [1.8, 2.7, 2.4, "3 N at 1.63–1.75 Å", 1.1], [2.3, 0.6, -2.9, "3 N at 1.63–1.79 Å", 0.9], [2.0, -3.4, -3.5, "4 N at 1.76–1.84 Å", 0.22], [0.3, -0.9, 9.0, "3 N at 1.65–2.02 Å", 0.01], [-10.8, -8.9, 0.0, "4 N at 1.82–1.83 Å", -0.01, "between the dislocations"], [0.6, -1.0, 9.0, "3 N at 1.61–1.85 Å", -1.07]]}, "structures_in_r²SCAN": {"about": "Of the main states. Atoms are given in Å from the guest, with z along the line, and at the core y normal to {1-100}. The crystal's nearest neighbours are 1.95 Å apart. A Löwdin charge depends on its basis, and suits only a comparison of the two places.", "clean_core": {"period_ang": 5.18, "in_5.18_ang_of_line": {"rings_of_3_4_5_or_7_atoms": {"4": 2, "7": 12}, "atoms_without_their_four_usual_neighbours": {"Ga bonded to 1 Ga and 3 N": 2, "N bonded to 3 Ga and 1 N": 2}}, "shortest_and_longest_bonds_ang": {"Ga–N": [1.88, 2.18], "Ga–Ga": [2.25, 2.25], "N–N": [1.48, 1.48]}, "least_and_greatest_bond_angle_deg": [73, 135]}, "at_the_core": {"ang_from_the_core's_middle": 1.3, "clean_site's_Voronoi_volume_percent_over_the_crystal's": 9.0, "clean_site's_neighbours": {"Ga": 1, "N": 3}, "electron's_potential_energy_at_the_clean_site_over_the_far_atoms'_eV": 0.29, "nearest_atoms": "3 N at 1.56–1.74 Å", "ang_off_its_site": 0.58, "host_atoms_that_moved_over_0.3_bonds": 2, "Lowdin_charge_e": 1.57, "moment_added_to_the_cell_muB": 0.0, "charge_correction_eV": 0.05, "atoms": ["Be 0.00 0.00 0.00", "N 0.01 -1.54 -0.25", "N 0.96 0.96 0.86", "N -0.45 0.66 -1.54", "Ga 1.37 1.48 -0.96", "Ga -1.52 1.61 1.20", "Ga -0.18 -1.27 -2.18", "Ga -1.70 -2.24 0.02", "Ga 1.48 -2.29 0.71", "N -1.67 1.38 -1.95", "Ga 2.79 0.50 1.41", "Ga -0.06 -1.17 3.06", "N -1.54 -2.15 2.00", "N 3.08 -1.25 0.43", "N -3.15 0.59 1.01", "Ga -3.26 0.59 -0.95"]}, "in_the_perfect_crystal": {"nearest_atoms": "4 N at 1.83 Å", "ang_off_its_site": 0.0, "host_atoms_that_moved_over_0.3_bonds": 0, "Lowdin_charge_e": 1.56, "moment_added_to_the_cell_muB": 0.0, "charge_correction_eV": 0.05, "atoms": ["Be 0.00 0.00 0.00", "N 1.49 -0.86 -0.60", "N 0.00 1.72 -0.60", "N -1.49 -0.86 -0.60", "N 0.00 0.00 1.83", "Ga 0.00 1.79 2.54", "Ga 1.55 -0.90 2.54", "Ga -1.55 -0.90 2.54", "Ga -1.56 -0.90 -2.54", "Ga 1.56 -0.90 -2.54", "Ga 0.00 1.80 -2.54", "Ga 1.55 2.70 -0.01", "Ga -1.55 2.70 -0.01", "Ga 1.56 -2.70 -0.01", "Ga -3.12 0.00 -0.01", "Ga 3.12 0.00 -0.01", "Ga -1.56 -2.70 -0.01", "N 0.00 0.00 -3.26"]}}, "notes_on_the_results": {"doubts": ["Atoms over two bonds from the defect moved by up to 0.6 Å, so the core has shifted or been rebuilt, and the value holds for one defect in each 10 Å of line."]}, "run_times": ["r²SCAN relaxation of the host alone in the dipole's cell, with a search for lower electronic states, in our DFT code (672 atoms): 733 s on 32 vCPUs (AMD EPYC).", "a search of a defect's sites and shapes, with the learned potential PET-MAD, 2 runs (672 atoms): 194 to 201 s each on 16 vCPUs (AMD EPYC, Intel Xeon).", "r²SCAN relaxation of the defect in the dipole's cell, with a search for lower electronic states, in our DFT code, 22 runs (672 atoms): 39 to 513 s each on one H100.", "relaxations with a learned potential, and not DFT, 8 runs (672 atoms): 4 to 17 s each on one shared H100.", "r²SCAN relaxation of the host after the guest has left, in the dipole's cell, with a search for lower electronic states, in our DFT code, 3 runs (672 atoms): 43 to 45 s each on one H100.", "HSE06 single point of the defect in the dipole's cell, with a search for lower electronic states, in our DFT code, 2 runs (672 atoms): 85 s each on one H100.", "HSE06 single point of the host alone in the dipole's cell, with a search for lower electronic states, in our DFT code (672 atoms): 83 s on one H200.", "r²SCAN relaxation of carriers that the clean core traps, in the dipole's cell, with a search for lower electronic states, in our DFT code, 8 runs (672 atoms): 875 to 9,835 s each on 32 vCPUs (AMD EPYC, AMD EPYC 9755, Intel Xeon).", "HSE06 single point of carriers that the clean core traps, in the dipole's cell, with a search for lower electronic states, in our DFT code (672 atoms): 83 s on one H200.", "HSE06 single point of carriers that the clean core traps, in the dipole's cell, with a search for lower electronic states, in our DFT code, which lacked memory, which ended unfinished, 2 runs: 1,740 to 2,451 s each on 60 vCPUs (AMD EPYC).", "HSE06 single point of carriers that the clean core traps, in the dipole's cell, with a search for lower electronic states, in our DFT code, 2 runs (672 atoms): 4,085 to 4,305 s each on 32 vCPUs (Intel Xeon).", "dielectric-dependent r²SCAN hybrid single point of the defect in the dipole's cell, with a search for lower electronic states, in our DFT code (672 atoms): 108 s on one H100.", "dielectric-dependent r²SCAN hybrid single point of the host alone in the dipole's cell, with a search for lower electronic states, in our DFT code (672 atoms): 111 s on one H100.", "r²SCAN relaxation of the host alone in the perfect supercell, with a search for lower electronic states, in our DFT code (672 atoms): 531 s on 32 vCPUs (AMD EPYC).", "r²SCAN relaxation of the defect in the perfect supercell, with a search for lower electronic states, in our DFT code, 8 runs (672 atoms): 37 to 81 s each on one H100.", "HSE06 single point of the defect in the perfect supercell, with a search for lower electronic states, in our DFT code, 2 runs (672 atoms): 82 to 86 s each on one H100.", "HSE06 single point of the host alone in the perfect supercell, with a search for lower electronic states, in our DFT code (672 atoms): 81 s on one H100.", "dielectric-dependent r²SCAN hybrid single point of the defect in the perfect supercell, with a search for lower electronic states, in our DFT code (672 atoms): 106 s on one H100.", "dielectric-dependent r²SCAN hybrid single point of the host alone in the perfect supercell, with a search for lower electronic states, in our DFT code (672 atoms): 99 s on one H200."]}